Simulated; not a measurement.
{"formula": "NbS3", "space_group": "P-1", "property": "Seebeck coefficient against doping and temperature", "of": {"carriers": "holes"}, "method": {"name": "Boltzmann equation at a constant relaxation time, on HSE06's bands with spin–orbit coupling, as our own script fitted them to its levels and r²SCAN's", "program": "The DFT code and BoltzTraP2 26.3.1", "known_error": "In our tests on 16 doped crystals with gaps under 1 eV in r²SCAN, it missed 66 measured coefficients by 20 μV/K in the median, and nine in ten by under 70. Our checks add no k-points between the lines that a note describes, so a value can occasionally be off by several times what they show, above all where many bands cross near an edge, as in a supercell."}, "notes": ["Each mass is that of one parabolic band with as many holes and the same conductivity or Seebeck coefficient. Those are of the holes alone, and count the undoped crystal's own among them.", "The values without an axis are for grains of all orientations side by side. In so low a symmetry the axes are the conductivity's principal ones, which are found anew at each doping and temperature.", "While one sign of carrier conducts, the coefficient depends on how the relaxation time changes with energy, and not on its length. The second set of values has scattering in proportion to the density of states, which in doped crystals missed measurements by more, nearly always falling short, and sometimes had the wrong sign.", "The highest power factor is sought among the dopings of 10¹⁷ to 10²¹ per cm³ that give the coefficient the carriers' own sign, and leave the Fermi level within 0.5 eV of the gap.", "Doping only moves the Fermi level in the static crystal's bands, which is crude at 10²¹ per cm³. Phonon drag and polarons are left out, and whether the crystal can be so doped or so heated isn't calculated."], "caution": "Some of these results are doubtful; see the notes after them.", "values": {"net_doping_per_cm3": [1e+18, 1e+19, 1e+20, 1e+21], "seebeck_coefficient_microvolt_per_K": {"300 K": [681, 483, 286, 98], "600 K": [743, 545, 347, 152], "900 K": [113, 561, 377, 179]}, "seebeck_coefficient_with_scattering_by_density_of_states_microvolt_per_K": {"300 K": [652, 454, 259, 81], "600 K": [722, 527, 329, 139], "900 K": [-480, 481, 369, 176]}, "seebeck_coefficient_by_axis_microvolt_per_K": {"best conducting": {"300 K": [679, 481, 284, 94], "600 K": [748, 550, 353, 164], "900 K": [314, 577, 388, 190]}, "second": {"300 K": [682, 484, 287, 106], "600 K": [736, 538, 338, 134], "900 K": [-619, 556, 358, 156]}, "third": {"300 K": [686, 488, 288, 82], "600 K": [752, 559, 361, 176], "900 K": [680, 475, 417, 229]}}, "conductivity_over_relaxation_time_1e18_per_ohm_m_s": {"300 K": [0.014, 0.14, 1.4, 11], "600 K": [0.011, 0.11, 1.1, 9.3], "900 K": [0.017, 0.088, 0.87, 7.9]}, "conductivity_over_relaxation_time_by_axis_1e18_per_ohm_m_s": {"best conducting": {"300 K": [0.021, 0.21, 2.0, 17], "600 K": [0.016, 0.16, 1.5, 14], "900 K": [0.022, 0.13, 1.3, 12]}, "second": {"300 K": [0.019, 0.19, 1.9, 16], "600 K": [0.015, 0.15, 1.4, 12], "900 K": [0.017, 0.11, 1.1, 9.6]}, "third": {"300 K": [0.0024, 0.024, 0.24, 2.0], "600 K": [0.0019, 0.019, 0.19, 1.7], "900 K": [0.014, 0.02, 0.18, 1.7]}}, "undoped_seebeck_coefficient_microvolt_per_K": {"600 K": -587, "900 K": -453}, "undoped_seebeck_coefficient_with_scattering_by_density_of_states_microvolt_per_K": {"600 K": -908, "900 K": -627}, "undoped_seebeck_coefficient_by_axis_microvolt_per_K": {"best conducting": {"600 K": -982, "900 K": -708}, "second": {"600 K": -419, "900 K": -295}, "third": {"600 K": 648, "900 K": 497}}, "undoped_conductivity_over_relaxation_time_1e18_per_ohm_m_s": {"600 K": 0.0004, "900 K": 0.023}, "undoped_conductivity_over_relaxation_time_by_axis_1e18_per_ohm_m_s": {"best conducting": {"600 K": 0.00064, "900 K": 0.038}, "second": {"600 K": 0.00043, "900 K": 0.023}, "third": {"600 K": 0.00015, "900 K": 0.0065}}, "undoped_carriers_of_each_sign_per_cm3": {"600 K": 7600000000000000.0, "900 K": 4.5e+17}, "fermi_level_below_the_valence_band_top_eV": {"300 K": [-0.15, -0.09, -0.03, 0.06], "600 K": [-0.35, -0.23, -0.11, 0.03], "900 K": [-0.55, -0.39, -0.2, -0.01]}, "conductivity_mass_in_electron_masses": {"300 K": [2.0, 2.0, 2.1, 2.5], "600 K": [2.6, 2.6, 2.7, 3.0], "900 K": [3.2, 3.2, 3.3, 3.6]}, "seebeck_mass_in_electron_masses": {"300 K": [4.3, 4.3, 4.2, 3.5], "600 K": [3.5, 3.5, 3.4, 3.1], "900 K": [2.9, 2.9, 2.9, 2.7]}, "highest_power_factor_over_relaxation_time_1e10_W_per_m_K2_s": {"300 K": 15, "600 K": 22, "900 K": 25}, "doping_at_that_power_factor_per_cm3": {"300 K": 4e+20, "600 K": 7e+20, "900 K": 9e+20}, "seebeck_coefficient_at_that_power_factor_microvolt_per_K": {"300 K": 177, "600 K": 184, "900 K": 189}, "gap_of_these_bands_eV": 1.09}, "structure": {"cell": {"a": 4.995, "b": 6.755, "c": 9.184, "alpha": 90.07, "beta": 97.19, "gamma": 90.02}, "sites": [["Nb", "2i", 0.2137, 0.0973, 0.3447], ["Nb", "2i", 0.2166, 0.6492, 0.3537], ["S", "2i", 0.0244, 0.6229, 0.8127], ["S", "2i", 0.0352, 0.133, 0.837], ["S", "2i", 0.26, 0.3661, 0.544], ["S", "2i", 0.2651, 0.8856, 0.5633], ["S", "2i", 0.3661, 0.8678, 0.1564], ["S", "2i", 0.3779, 0.3764, 0.1857]], "relaxed_in": "r²SCAN+rVV10", "starting_structure": "a calculated one from the Materials Project"}, "ground_state": {"method": "r²SCAN+rVV10", "program": "dft", "energy_above_hull_meV_per_atom": 21, "magnetic_order": "none"}, "notes_on_the_results": {"notes": ["The bands are r²SCAN's, corrected by a fit to HSE06's own levels at 38 k-points. Near the edges the fit misses a point that is left out of it by about 3 meV, on average.", "The bands have a gap of 1.09 eV, against a gap of 0.48 eV in r²SCAN with spin–orbit coupling.", "Within 0.3 eV of their top, the valence bands have maxima at a point near k = (−0.1, 0.28, 0.52) (2 valleys) and at the zone-boundary point k = (0.5, 0.5, −0.5) (one valley, 0.14 eV lower). Here k is in the reciprocal axes of the conventional cell. Valleys with a barrier of under 15 meV between them count as one. Where two bands cross, the interpolation can make the crossing look like a valley.", "The sums count the calculated bands' states within 1.2 eV of the band edges, with BoltzTraP2's limit on the Fermi function's argument (fd._FD_XMAX) set to 60. For the second set, our script finds the mean squared velocity at each energy in bins of 0.005 meV, on up to eight randomly shifted k-meshes.", "BoltzTraP2 interpolated the bands from 2,740 k-points that symmetry leaves distinct, and misses further points near the edges by about 1 meV. The crystal's lattice planes lie up to 9.1 Å apart, so each k-point near a band edge was put on a line of 16 across the zone, at right angles to those planes. As a check, the sums were repeated with lines of half as many, and with a Fourier series that is smoother from one line to the next, each time with other random shifts. That changes the given tables of Seebeck coefficients and conductivities by 1% or less, with a coefficient's size taken as at least 86 μV/K and at most 500.", "The undoped crystal's own electrons and holes change the coefficient by 10 μV/K or more up to 10¹⁹ per cm³ at 900 K, and the second set's often at heavier doping and lower temperature too. Those values hang on the gap, and on giving electrons and holes the same relaxation time.", "The undoped values hang on the gap, and the coefficient above all on the assumption that electrons and holes have the same relaxation time. At 600 K they hold only for a perfect crystal, since a real one's defects can outnumber so few carriers. At 300 K so few carriers cross the gap that they aren't given.", "The remaining notes are on the crystal's structure and ground state.", "The crystal lies 21 meV per atom above another structure of this formula, one from the Materials Project in space group P2_1/m.", "In r²SCAN+rVV10, a gap as narrow as this crystal's is often half the real one, or less."]}, "run_times": {"this_property": ["r²SCAN single point, 2 runs (16 atoms): 10 s (36 k-points) and 17 s (128 k-points) on 4 vCPUs.", "r²SCAN single point with band energies, 2 runs (16 atoms, 84 k-points): 8 s (bands at 76 k-points) and 23 s (bands at 230 k-points) on 16 vCPUs.", "r²SCAN single point with band energies, 2 runs (16 atoms, 84 k-points): 12 s (bands at 30 k-points) and 19 s (bands at 15 k-points) on 4 vCPUs.", "r²SCAN+SOC single point with band energies, 29 runs (16 atoms, 72 k-points): from 21 s (bands at 8 k-points) to 4.0 min (bands at 108 k-points) on 16 vCPUs, summing to 49 min.", "Gaussian-process model of a hybrid's correction to the bands, 3 runs: 2 to 3 s each on 4 vCPUs (AMD EPYC), summing to 7 s.", "HSE06+SOC single point with band energies, 2 runs (16 atoms, 12 k-points, light settings): 3.7 min (bands at 18 k-points) and 4.8 min (bands at 12 k-points) on 16 vCPUs.", "BoltzTraP2, band interpolation and Boltzmann transport, 3 runs (16 atoms, 11 bands): from 22 s (1,372 irreducible k-points) to 61 s (2,740 irreducible k-points) on 4 vCPUs (AMD EPYC), summing to 2.2 min.", "BoltzTraP2, band interpolation and search for valleys (16 atoms, 11 bands, 592 irreducible k-points): 7 s on 4 vCPUs (AMD EPYC).", "Together these used 16 vCPU-hours."]}}